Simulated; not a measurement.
{"formula": "In7AlP8", "space_group": "F-43m", "property": "core-level binding energy in X-ray photoemission", "of": {"line": "P 2p3/2"}, "method": {"name": "HSE06 without the valence electrons' spin–orbit coupling, with a core electron taken out of one atom in a supercell of 64 atoms, and the valence electrons relaxed (ΔSCF)", "program": "dft", "known_error": "In our tests without moments, this calculation in HSE06 missed 25 measured lines of B to Ti by 0.45 eV on average, mostly on the low side."}, "notes": ["The hole leaves the supercell charged. The DFT code adds 0.19 eV for its periodic images, with the electrons' permittivity of 9.2 that it gives in r²SCAN.", "Counted from the valence band's top, an energy tells as much of that top as of the atom's charge, and a spectrum that is counted from the Fermi level would lie higher.", "The sites of P are numbered as the structure lists them, and a value without a site is the mean over its atoms.", "The energies are the calculation's own, with no measured line to set their scale. In the supercell, the DFT code's search for a lower state of the electrons was off. Satellites, vibrations and surfaces are left out.", "The remaining notes are on the crystal's structure and ground state.", "The gap in r²SCAN+rVV10 is typically 20 to 30% too narrow, by our tests."], "structure": {"cell": {"a": 11.663}, "sites": [["In", "4a", 0, 0, 0], ["In", "24g", 0.0006, 0.25, 0.25], ["Al", "4b", 0.5, 0.5, 0.5], ["P", "16e", 0.3806, 0.3806, 0.3806], ["P", "16e", 0.875, 0.875, 0.875]], "relaxed_in": "r²SCAN+rVV10", "starting_structure": "an ordered model of a disordered alloy, made by putting other elements into a structure from the Materials Project or the Crystallography Open Database and relaxing it with the learned potential PET-OMat"}, "values": {"binding_energy_from_the_valence_band_top_eV": 127.69, "binding_energy_from_the_valence_band_top_by_site_eV": {"P1": 127.76, "P2": 127.63}, "counted_from": "the valence band's top"}, "ground_state": {"method": "r²SCAN+rVV10", "program": "dft", "energy_above_hull_meV_per_atom": 9, "magnetic_order": "none"}, "notes_on_the_results": {"notes": ["The same calculation in plain r²SCAN gives a mean of 129.74 eV. Part of that difference is the core's own, and alike in all of the element's crystals."]}, "run_times": {"this_property": ["HSE06 single point (16 atoms, 16 k-points): 17 s on 16 vCPUs (AMD EPYC).", "r²SCAN DFPT permittivity and Born charges with their ground state (16 atoms, 4×4×4 k-mesh, further k-points of its own for the field's response): 49 s on 16 vCPUs (AMD EPYC).", "pydefect, image-charge correction: 2 s on 4 vCPUs (AMD EPYC).", "HSE06 ΔSCF core-level binding energy from a ground state and a spin-polarised core-hole run, 2 runs (64 atoms, 4 k-points): 9.0 to 9.8 min each on 32 vCPUs (AMD EPYC).", "r²SCAN+rVV10 single point (16 atoms, 16 k-points): 7 s on 4 vCPUs (AMD EPYC).", "r²SCAN single point (16 atoms, 16 k-points): 7 s on 4 vCPUs (AMD EPYC).", "r²SCAN ΔSCF core-level binding energy from a ground state and a spin-polarised core-hole run, 2 runs (64 atoms, 4 k-points): 44 to 49 s each on 16 vCPUs (AMD EPYC).", "Together these used 11 vCPU-hours."]}}